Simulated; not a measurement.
{"formula": "Mn2PaO6", "space_group": "I4/mmm", "property": "optical response and colour of a metal", "method": {"name": "r²SCAN+U (U = 1.7 eV on Mn)", "program": "dft", "known_error": "In our tests on 21 metals, its reflectance near 633 nm missed the measured one by 4 percentage points in the median, but by 19 to 28 in copper, TiN and AuAl₂, and in an earlier test by 38 in VN."}, "notes": ["The spectrum is that of independent particles, without local fields or spin–orbit coupling. The free electrons' damping isn't calculated, but taken as 0.1 eV. The transitions between bands are smeared by 0.1 eV, and their lifetimes, which would smooth peaks and dips, are left out.", "A reflectance is a flat surface's at normal incidence, and the colour is that of its mirror reflection in daylight. They and ε are means over polarisations. The film is free-standing and has that mean ε, and the sunlight is AM1.5G. The sphere is far smaller than the wavelength, and a value for a range is a mean over photon energy. The dip is the lowest clear local minimum from 390 to 750 nm, and its place is only rough.", "These are the figures of the magnetic order that is given, and can change much with that order. The plasma energy and colour can be far off if the moments are false. Correlation, which makes the electrons of a narrow f band heavier, is left out, so the real plasma energies are probably lower. r²SCAN+U misplaces the f levels of Pa, so the transitions from or to them are unreliable.", "The lowest plasmon is taken as the first energy at which ε₁ rises through zero with an ε₂ under 2, or under 5 if that zero is sharp. The strongest peak of energy loss can lie far higher.", "The remaining notes are on the crystal's structure and ground state.", "Few compounds of Pa have been made, so a missing competing phase is likelier than usual.", "r²SCAN+U can choose the wrong magnetic order, or give one to a crystal that really has none."], "caution": "The crystal's structure or ground state is in some doubt; see the notes after the results.", "structure": {"cell": {"a": 3.974, "c": 12.202}, "sites": [["Mn", "4d", 0, 0.5, 0.25], ["Pa", "2a", 0, 0, 0], ["O", "4e", 0, 0, 0.2418], ["O", "8g", 0, 0.5, 0.0983]], "relaxed_in": "r²SCAN+U (U = 1.7 eV on Mn)", "starting_structure": "a calculated one from the Alexandria database"}, "values": {"unscreened_plasma_energy_of_free_electrons_eV": 3.26, "least_unscreened_plasma_energy_over_polarisations_eV": 0.19, "polarisation_of_plasmon_and_onset": "across c", "lowest_plasmon_eV": 1.43, "interband_onset_eV": 0.56, "width_of_clear_window_above_plasmon_eV": 0.14, "reflectance_percent": {"450 nm": 21, "550 nm": 23, "633 nm": 22, "650 nm": 24}, "permittivity_at_633_nm": {"ε1": 5.1, "ε2": 3.2}, "dip_in_reflectance": {"wavelength_nm": 490, "reflectance_percent": 19}, "interband_ε2": {"0.5 eV": 0.59, "0.75 eV": 1.5, "1 eV": 0.73, "1.25 eV": 0.6, "1.5 eV": 0.72, "2 eV": 2.8, "3 eV": 2.9, "5 eV": 5.6}, "colour_CIELAB": {"L*": 53, "a*": -1, "b*": 1, "C*": 1}, "sunlight_absorbed_by_an_opaque_piece_percent": 66, "daylight_through_a_10_nm_film_percent": 70, "width_of_hyperbolic_range_eV": 1.04, "absorption_of_a_small_sphere_in_water_um2_per_um3": {"400 to 700 nm": 9.3, "700 to 1350 nm": 16}, "mean_interband_ε2_from_800_to_2500_nm": 0.88}, "ground_state": {"method": "r²SCAN+U", "program": "dft", "energy_above_hull_meV_per_atom": 107, "magnetic_order": "antiferromagnetic"}, "notes_on_the_results": {"notes": ["The free electrons' plasma energy is 3.26 eV (4.0 across c and 0.2 along c). The plasmon is given for light polarised across c, where the crystal conducts best. With the transitions between bands, the lowest plasmon lies at 1.43 eV, where that polarisation's ε₁ rises through zero and ε₂, with the free electrons' part, is 1.2. By axis, the lowest plasmons are: 1.43 eV across c and none under 8 eV (a zero at 5.17 eV is too damped) along c.", "Up to 8 eV, the mean ε₂ of the transitions between bands has local peaks of 1.6 at 0.7 eV and 8.9 at 3.8 eV. For light polarised across c, the ε₂ of the transitions between bands first reaches 1 at 0.56 eV. It stays under 1 from the plasmon up to 1.57 eV, which is a clear window of 0.14 eV.", "At 633 nm, by axis, ε is 2.1 + 3.6i across c and 11 + 2.2i along c. Depending on the polarisation, it reflects 19% across c and 30% along c, a contrast of 11 points.", "Between 0.5 and 5 eV, a small sphere of it in water absorbs with its most prominent peak at 1.23 eV, where its cross-section for each volume is 58 μm² per μm³ and ε is −3.3 + 1.5i for the polarisation that absorbs most. The sphere's plasmon needs ε₁ near −3.5 and a small ε₂.", "From 0.3 eV, the lowest energy that is looked at, to 1.34 eV the crystal is hyperbolic: ε₁ is negative for one polarisation and positive for another, and in both larger in size than ε₂. The loss matters least at 0.53 eV, where ε is −46 + 11i across c and 8.7 + 0.62i along c. Its upper end is set by the negative ε₁, and just beyond it ε is −1.3 + 1.3i across c.", "The remaining notes are on the crystal's structure and ground state.", "The Mn ions lie on a symmetry axis and, by a rough count from the net moment, may have their d level partly filled, and no run started from a Jahn–Teller distortion that alternates from ion to ion. So r²SCAN+U could have missed a gap that needs such a distortion, or an order of the orbitals or charges.", "The crystal comes out as a metal with its U, which suits insulators: a U favours moments, and an order of charges or orbitals that would open a gap can be missed."]}, "run_times": {"this_property": ["r²SCAN+U single point with independent-particle optics (9 atoms, 972 k-points, 55 empty bands, k·p interpolation between the k-points, spin-polarised): 11 min on 16 vCPUs (Intel Xeon)."]}}